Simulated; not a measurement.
{"formula": "RbPdPSe4", "space_group": "I4/mcm", "property": "effective masses", "method": {"name": "r²SCAN+rVV10 without spin–orbit coupling or phonons, as the bare bands' conductivity masses, averaged over each edge's carriers at 300 K", "program": "The DFT code and BoltzTraP2 26.3.1", "known_error": "In our tests against HSE06 with spin–orbit coupling, r²SCAN's mean masses were 8% off for the electrons of 12 semiconductors and 13% off for the holes of nine, which were mostly too light."}, "notes": ["A carrier's mass is the harmonic mean over directions.", "The distance to the next band is the least at one k-point, among the states within 0.1 eV of the edge.", "Coordinates of k are in the reciprocal axes of the conventional cell.", "The remaining notes are on the crystal's structure and ground state.", "The gap in r²SCAN+rVV10 is typically 20 to 30% too narrow, by our tests."], "values": {"electron_mass_mₑ": 0.58, "electron_masses_by_direction_mₑ": {"in the ab plane": 0.83, "along c": 0.36}, "electron_density_of_states_mass_mₑ": 1.2, "effective_density_of_conduction_states_at_300_K_per_cm3": 3.2e+19, "conduction_bottom_at": "zone-boundary point k = (0.5, 0.5, 0)", "distance_to_the_next_conduction_band_eV": 0.5, "hole_mass_mₑ": 1.9, "hole_masses_by_direction_mₑ": {"in the ab plane": 2.6, "along c": 1.3}, "hole_density_of_states_mass_mₑ": 1.9, "effective_density_of_valence_states_at_300_K_per_cm3": 6.5e+19, "valence_top_at": "zone-boundary point k = (0, 0, 1)", "distance_to_the_next_valence_band_eV": 0.22}, "structure": {"cell": {"a": 8.287, "c": 13.021}, "sites": [["Rb", "4a", 0, 0, 0.25], ["Pd", "4d", 0, 0.5, 0], ["P", "4b", 0, 0.5, 0.25], ["Se", "16l", 0.1421, 0.6421, 0.1377]], "relaxed_in": "r²SCAN+rVV10", "starting_structure": "a calculated one, made by putting other elements into a structure from the Materials Project or the Crystallography Open Database and relaxing it with the learned potential PET-OMat"}, "ground_state": {"method": "r²SCAN+rVV10", "program": "dft", "energy_above_hull_meV_per_atom": 15, "magnetic_order": "none"}, "run_times": {"this_property": ["r²SCAN+rVV10 single point with band energies (14 atoms, 3×3×3 k-mesh, bands at 18 k-points): 33 s on 4 vCPUs (Intel Xeon).", "r²SCAN+rVV10 single point with band energies, 5 runs (14 atoms, 3×3×3 k-mesh): from 19 s (bands at 87 k-points) to 49 s (bands at 320 k-points) on 16 vCPUs (Intel Xeon), summing to 2.9 min.", "BoltzTraP2, band interpolation and Boltzmann transport (14 atoms, 5 bands, 438 irreducible k-points): 7 s on 4 vCPUs (Intel Xeon).", "Together these used 49 vCPU-minutes."]}}